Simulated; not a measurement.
{"formula": "Ag8TiS6", "space_group": "Pna2_1", "property": "surface energy and band edges", "of": {"face": "(0 1 0)", "termination": "Ag, with S (out of Ag2S2) at 0.29 Å, Ag2S (out of Ag2S2) at 0.48 Å and Ag at 0.90 Å beneath it as cut"}, "method": {"name": "r²SCAN on a slab", "program": "dft"}, "notes": ["The cut isn't flat, but goes round some atoms.", "The cut breaks 9.9 Ag–S (2.46 to 2.82 Å) bonds per nm², besides 6.2 Ag–Ag (2.95 to 3.08 Å) and 3.7 Ag–S (3.05 to 3.29 Å) contacts, for the two new faces together.", "The slab is bare and stoichiometric. A learned potential (PET-OMat) chose its cut and starting positions, from which r²SCAN relaxed it, with its middle held.", "The remaining notes are on the crystal's structure and ground state.", "r²SCAN puts Cu's and Ag's filled d levels too high, so such a compound's gap is typically 0.6 to 1.1 eV too narrow, and can close."], "caution": "Some of these results are doubtful; see the notes after them.", "values": {"surface_energy_J_per_m2": null, "ionisation_energy_eV": null, "electron_affinity_eV": null}, "structure": {"cell": {"a": 15.195, "b": 7.483, "c": 10.641}, "sites": [["Ag", "4a", 0.0153, 0.0061, 0], ["Ag", "4a", 0.0464, 0.2232, 0.2279], ["Ag", "4a", 0.0847, 0.6079, 0.5602], ["Ag", "4a", 0.0895, 0.5673, 0.9076], ["Ag", "4a", 0.1268, 0.2295, 0.7587], ["Ag", "4a", 0.2281, 1.0107, 0.9452], ["Ag", "4a", 0.2282, 0.8816, 0.5591], ["Ag", "4a", 0.2377, 0.5537, 0.7284], ["Ti", "4a", 0.1251, 0.7412, 0.2327], ["S", "4a", 0.0024, 0.7176, 0.1099], ["S", "4a", 0.1272, -0.0155, 0.3631], ["S", "4a", 0.1241, 0.8027, 0.7478], ["S", "4a", 0.1192, 0.2623, -0.0038], ["S", "4a", 0.121, 0.4856, 0.347], ["S", "4a", 0.2448, 0.7399, 0.1023]], "relaxed_in": "r²SCAN", "starting_structure": "a measured one from the Crystallography Open Database", "slab": {"atoms": 120, "thickness_A": 15.0, "surface_cell": {"a": 10.64, "b": 15.19, "gamma": 90.0}}}, "ground_state": {"method": "r²SCAN", "program": "dft", "energy_above_hull_meV_per_atom": 4, "magnetic_order": "none"}, "notes_on_the_results": {"notes": ["More than 3.5 Å below the face, neighbouring atoms move 0.6 Å against each other as the slab relaxes, so it may no longer be a piece of this crystal. So its figures are unreliable, and none is given as a value.", "The remaining notes are on the crystal's structure and ground state.", "The crystal's relaxation moved far from the starting structure."], "on_the_method": {"known_error": "None applies, since it gives no value."}}, "run_times": {"this_property": ["The learned potential PET-OMat, first guess at the structure, which DFT may not use (60 atoms): 23 s on 4 vCPUs (AMD EPYC).", "The learned potential PET-OMat, screening and relaxations of candidate slabs, 5 runs: from 3.3 min (at most 128 atoms, 1 face) to 16 min (at most 128 atoms, 9 faces) on 16 vCPUs, summing to 37 min.", "r²SCAN relaxation in a fixed cell, 4 runs (cell with vacuum): from 2.3 min (60 atoms, 9 k-points, 10 steps) to 5.9 min (120 atoms, 6 k-points, 9 steps) on 16 vCPUs, summing to 14 min.", "r²SCAN single point, 15 runs: from 45 s (60 atoms, 30 k-points) to 15 min (120 atoms, 32 k-points, cell with vacuum) on 16 vCPUs, summing to 63 min.", "r²SCAN single point (180 atoms, 24 k-points, cell with vacuum): 26 min on 32 vCPUs (Intel Xeon).", "r²SCAN single point with band energies, 2 runs (60 atoms, bands at 1 k-point): 17 s (12 k-points) and 30 s (16 k-points) on 16 vCPUs (AMD EPYC).", "HSE06 single point with band energies (60 atoms, 4 k-points, bands at 1 k-point): 70 s on 32 vCPUs (AMD EPYC).", "Together these used 45 vCPU-hours.", "These runs were for 7 cuts of its faces together."]}}